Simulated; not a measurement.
{"material": "amorphous W₇₈Ti₂₂", "family": "amorphous metals", "design": {"base": "W", "second": "Ti", "second_percent": 22, "third": null, "third_percent": 0, "fourth": null, "fourth_percent": 0}, "nominal_atomic_percent": {"Ti": 22.0, "W": 78.0}, "method": "One cell of this glass, which learned potentials quenched from the melt and DFT then relaxed. One cell's values scatter about the glass's. So fast a quench leaves more disorder than a real glass has, and the composition may really crystallise or unmix. VASP then calculated the cells in r²SCAN at one k-point, without spin. A cell counts as relaxed if no force is over 0.15 eV/Å. For the moduli, our DFT code relaxed the atoms of this cell further, to a tolerance of 0.01 eV/Å, in r²SCAN at one k-point, at VASP's volume and with spin treated as in VASP. No atom moved by more than 0.02 Å. Our DFT code then relaxed the atoms again under each of six strains, at ±1%. A cell gives no moduli if an atom then moves by over 0.15 Å. One k-point is coarse for a metal, so a finer mesh could move the moduli either way. The moduli are Voigt's averages, an upper bound. Neighbours are counted within the mean of their solid-angle shells, and their means are over the atoms. The mean bond length averages each kind of bond's median. The formation energy is from the elements' crystals and molecules, whose runs had their own cutoff and k-meshes, with no correction.", "check_against_measurements": {"summary": "Against measurements on amorphous metals, this method's mean error, and its root-mean-square error in a change, were: density 3% high and 9% (31 cases); Young's modulus 9% low and 17% (58 cases, and 2 with no value). Over amorphous materials of all sorts, they were 1% high and 2% for 50 bond lengths, and 1% high and 13% for 53 coordination numbers. No formation energy or thermal conductivity was compared. Magnetisations were compared almost only for alloys rich in Fe, Co and Ni. The spins start parallel, so a dilute alloy can keep a moment here and really be no ferromagnet, as Co₄₅Y₅₅ did, with 0.12 T. Moduli for which DFT relaxed the atoms under strain, as here, weren't compared with measurements. In those that were, a learned potential proposed how the atoms shift, which relaxes them less fully, and so gives stiffer values. So this record's method is probably further below measured moduli, on average, than that comparison shows.", "properties": {"density": {"bar": "missed, with an error in a change of 9%, against a bar of 5.5% and 80% for predicting no change", "least_change_taken_as_resolved": "10%"}, "Young's modulus": {"bar": "unchecked", "least_change_taken_as_resolved": "22%"}}}, "atoms_in_the_cell": {"Ti": 22, "W": 78}, "density_g_per_cm3": 15.522, "youngs_modulus_gpa": 174.881, "mean_coordination": 12.84, "mean_bond_length_angstrom": 2.895, "formation_energy_ev_per_atom": 0.315, "bulk_modulus_gpa": 233.02, "shear_modulus_gpa": 63.597, "failures": [], "structure_from_the_learned_potential": {"cubic_cell_side_angstrom": 11.822, "positions_angstrom": {"Ti": [[8.072, 8.757, 1.777], [10.971, 8.776, 5.787], [10.991, 0.374, 0.071], [10.987, 7.585, 2.502], [11.204, 6.202, 4.801], [4.386, 1.726, 2.896], [6.963, 1.421, 2.214], [6.943, 4.337, 7.314], [9.752, 2.336, 1.571], [4.35, 5.013, 6.658], [1.039, 1.371, 5.631], [5.589, 1.536, 7.348], [3.883, 11.021, 1.318], [11.39, 0.712, 3.127], [8.594, 10.442, 10.704], [1.378, 5.584, 2.368], [2.292, 10.396, 8.914], [9.459, 8.068, 9.861], [6.468, 10.54, 3.157], [2.423, 9.052, 6.506], [0.813, 10.451, 4.692], [11.051, 5.973, 9.771]], "W": [[2.593, 8.25, 1.019], [0.992, 10.175, 2.136], [9.142, 6.862, 7.389], [0.382, 11.14, 7.473], [5.048, 4.589, 11.314], [5.289, 2.007, 0.088], [8.668, 5.656, 2.542], [9.526, 3.884, 8.25], [10.979, 4.213, 3.064], [9.201, 6.939, 0.29], [6.376, 5.454, 4.346], [8.853, 11.43, 1.679], [7.879, 3.889, 0.503], [3.552, 2.355, 5.559], [4.257, 7.863, 8.077], [11.449, 5.245, 7.254], [0.779, 0.92, 10.07], [1.583, 2.74, 3.302], [3.781, 0.319, 10.476], [6.384, 10.994, 0.36], [1.641, 10.395, 11.511], [10.856, 5.011, 0.505], [0.551, 3.83, 9.8], [7.581, 11.462, 7.343], [3.859, 4.364, 3.859], [6.177, 2.879, 4.895], [5.81, 0.234, 5.138], [11.382, 10.188, 9.94], [2.801, 2.821, 10.66], [8.229, 5.402, 10.169], [8.121, 9.585, 5.643], [11.416, 2.096, 7.847], [6.428, 0.206, 9.704], [4.6, 3.249, 8.82], [3.955, 7.026, 5.096], [3.216, 11.511, 6.095], [8.879, 4.92, 5.579], [0.216, 7.669, 11.746], [2.146, 1.013, 1.007], [8.472, 0.635, 4.284], [0.59, 2.993, 0.695], [9.658, 0.657, 9.071], [9.968, 10.052, 3.604], [2.543, 0.167, 3.608], [10.313, 11.804, 5.98], [5.392, 9.459, 5.838], [1.849, 6.603, 6.952], [7.26, 2.915, 9.597], [8.444, 3.236, 3.639], [1.887, 3.664, 7.45], [10.917, 3.088, 5.457], [0.032, 8.188, 8.215], [4.398, 9.622, 10.607], [10.103, 2.863, 10.638], [8.457, 2.072, 6.545], [6.236, 7.937, 3.715], [3.629, 9.399, 3.682], [10.58, 9.657, 0.734], [2.056, 7.898, 9.82], [7.008, 8.986, 8.346], [5.242, 8.762, 1.339], [1.609, 4.7, 5.068], [9.657, 9.877, 7.928], [4.344, 7.05, 11.055], [6.545, 6.397, 0.967], [4.1, 6.338, 2.119], [4.778, 10.755, 8.012], [2.528, 1.231, 8.172], [3.244, 3.676, 1.321], [8.801, 7.458, 4.458], [8.14, 1.242, 11.475], [3.107, 5.404, 9.185], [1.979, 5.547, 11.583], [6.004, 6.114, 9.055], [6.829, 8.243, 10.809], [5.912, 3.968, 2.205], [6.561, 7.021, 6.448], [1.628, 7.733, 4.044]]}}, "structure_relaxed_by_dft": {"cubic_cell_side_angstrom": 11.809, "positions_angstrom": {"Ti": [[8.075, 8.798, 1.834], [11.006, 8.728, 5.765], [10.982, 0.376, 0.068], [10.97, 7.568, 2.506], [11.197, 6.186, 4.833], [4.422, 1.664, 2.85], [6.992, 1.456, 2.245], [6.888, 4.309, 7.248], [9.768, 2.325, 1.537], [4.359, 5.046, 6.618], [1.042, 1.376, 5.596], [5.591, 1.427, 7.44], [3.827, 10.996, 1.301], [11.382, 0.695, 3.102], [8.675, 10.422, 10.73], [1.347, 5.639, 2.342], [2.273, 10.355, 8.92], [9.364, 8.053, 9.822], [6.391, 10.59, 3.171], [2.396, 9.074, 6.487], [0.812, 10.464, 4.695], [11.018, 6.009, 9.79]], "W": [[2.577, 8.211, 1.006], [0.995, 10.194, 2.113], [9.102, 6.822, 7.44], [0.403, 11.105, 7.458], [5.099, 4.587, 11.243], [5.336, 2.012, 0.024], [8.669, 5.633, 2.542], [9.51, 3.894, 8.244], [10.957, 4.217, 3.039], [9.099, 6.964, 0.286], [6.341, 5.452, 4.302], [8.864, 11.455, 1.725], [7.853, 3.875, 0.465], [3.575, 2.346, 5.552], [4.224, 7.895, 8.077], [11.474, 5.218, 7.297], [0.796, 0.936, 10.004], [1.596, 2.736, 3.257], [3.788, 0.309, 10.462], [6.379, 11.056, 0.479], [1.62, 10.366, 11.5], [10.799, 5.037, 0.539], [0.539, 3.851, 9.791], [7.595, 11.464, 7.38], [3.835, 4.333, 3.833], [6.167, 2.865, 4.883], [5.81, 0.253, 5.159], [11.395, 10.127, 9.917], [2.836, 2.831, 10.602], [8.182, 5.383, 10.097], [8.101, 9.583, 5.615], [11.452, 2.069, 7.842], [6.488, 11.799, 9.8], [4.585, 3.346, 8.751], [3.978, 7.078, 5.091], [3.212, 11.496, 6.083], [8.899, 4.932, 5.608], [0.215, 7.625, 11.776], [2.116, 1.035, 0.974], [8.436, 0.62, 4.342], [0.599, 3.05, 0.665], [9.675, 0.63, 9.058], [10.031, 10.053, 3.624], [2.543, 0.173, 3.598], [10.33, 11.807, 5.978], [5.392, 9.467, 5.837], [1.883, 6.597, 6.863], [7.227, 2.89, 9.571], [8.468, 3.219, 3.687], [1.893, 3.653, 7.432], [10.89, 3.058, 5.44], [11.764, 8.041, 8.15], [4.326, 9.593, 10.643], [10.059, 2.89, 10.6], [8.474, 2.046, 6.606], [6.21, 7.93, 3.726], [3.592, 9.403, 3.699], [10.581, 9.673, 0.76], [2.009, 7.88, 9.819], [6.978, 8.94, 8.351], [5.207, 8.753, 1.39], [1.611, 4.664, 5.031], [9.653, 9.862, 7.907], [4.419, 7.042, 11.011], [6.529, 6.389, 0.999], [4.08, 6.259, 2.011], [4.774, 10.66, 8.037], [2.561, 1.242, 8.159], [3.275, 3.656, 1.286], [8.786, 7.456, 4.438], [8.154, 1.236, 11.462], [3.081, 5.434, 9.135], [2.006, 5.535, 11.539], [5.984, 6.144, 8.972], [6.786, 8.467, 10.924], [5.888, 3.95, 2.178], [6.577, 7.007, 6.409], [1.562, 7.712, 4.104]]}}, "run_times": ["tight r²SCAN relaxation in our DFT code, 6 runs (100 atoms): 42 to 81 s each on 16 vCPUs (AMD EPYC, Intel Xeon).", "r²SCAN relaxations in our DFT code at a strain of each sign, 27 runs (100 atoms): 70 to 274 s each on 16 vCPUs (AMD EPYC, Intel Xeon)."]}